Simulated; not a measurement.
{"formula": "Ca4AuGa", "space_group": "C2/c", "property": "relaxed structure and formation energy", "method": {"name": "r²SCAN", "program": "dft", "known_error": "On alloys and other crystals with few anions or none in our tests, it missed measured formation enthalpies by 0.05 eV per atom and volumes by 1.5% on average. Its competing phases and elements may have used any of our builds. Put on one zero, their energies agreed within 0.13 meV per atom in nine of ten, but about one magnetic run in fifty ended in another state."}, "notes": ["A learned potential took the relaxation's first steps, and DFT finished it. No distortion of lower symmetry was looked for, except any that an order of spins or orbitals brings, so the crystal may be unstable against one.", "The values with spin–orbit coupling rest on a further run, with no atom moved. All the others leave it out.", "The hull is built from a list of measured and predicted phases of these elements, in the same method. Most of those were relaxed by a learned potential and then loosely by DFT, which in a few left the potential's cell as it was.", "In our tests the cohesive energies of 22 transition metals missed by 0.4 eV per atom on average, and a compound carries its elements' errors in proportion.", "The states at the Fermi level are averaged over about 0.1 eV.", "A label such as Ca1 counts that element's sites, in the structure's order.", "The formation energy is relative to fcc Ca, fcc Au and α-Ga.", "Our list of phases has no other structure of this formula, so none was compared."], "structure": {"cell": {"a": 9.614, "b": 13.825, "c": 6.804, "beta": 124.88}, "sites": [["Ca", "8f", 0.1286, 0.1789, 0.0969], ["Ca", "8f", 0.194, 0.442, 0.2563], ["Au", "4e", 0, 0.6357, 0.25], ["Ga", "4e", 0, 0.0018, 0.25]], "relaxed_in": "r²SCAN", "before_relaxation": {"source": "a calculated one from the Alexandria database", "space_group": "C2/c", "cell": {"a": 9.646, "b": 13.824, "c": 6.858, "beta": 124.76}, "sites": [["Ca", "8f", 0.1274, 0.1792, 0.0963], ["Ca", "8f", 0.1946, 0.4418, 0.2588], ["Au", "4e", 0, 0.6355, 0.25], ["Ga", "4e", 0, 0.0009, 0.25]]}}, "values": {"formation_energy_eV_per_atom": -0.476, "energy_above_hull_meV_per_atom": 52, "cohesive_energy_eV_per_atom": 2.91, "band_gap_eV": 0.0, "states_at_fermi_level_per_eV_per_atom": 0.76, "unenhanced_sommerfeld_coefficient_mJ_per_K2_per_mol_of_atoms": 1.79, "density_g_per_cm3": 3.82, "volume_Å3_per_atom": 30.91, "magnetic_order": "none", "formation_energy_with_spin_orbit_eV_per_atom": -0.482, "band_gap_with_spin_orbit_eV": 0.0, "states_at_fermi_level_with_spin_orbit_per_eV_per_atom": 0.76, "dimensions_of_bonding": 3, "is_polar": false, "nearest_neighbours_Å": {"Ca–Au": 3.03, "Ca–Ga": 3.04}, "neighbours": {"Ca1": "2 Au at 3.15 and 3.22 Å, 2 Ga at 3.16 and 3.18 Å and 8 Ca at 3.56 to 4.06 Å", "Ca2": "2 Au at 3.03 and 3.25 Å, 2 Ga at 3.04 and 3.08 Å and 9 Ca at 3.56 to 4.06 Å", "Au": "8 Ca at 3.03 to 3.25 Å", "Ga": "8 Ca at 3.04 to 3.18 Å"}, "shortest_distances_of_other_pairs_Å": {"Ga–Ga": 3.4}, "lowest_mixture_of_other_formulas": [{"formula": "Ca5Au2Ga", "space_group": "I4/mcm", "share_of_atoms": 0.548, "formation_energy_eV_per_atom": -0.626, "structure_is_from": "Alexandria"}, {"formula": "Ca28Ga11", "space_group": "Imm2", "share_of_atoms": 0.348, "formation_energy_eV_per_atom": -0.362, "structure_is_from": "the Materials Project"}, {"formula": "Ca5Au2", "space_group": "C2/c", "share_of_atoms": 0.104, "formation_energy_eV_per_atom": -0.573, "structure_is_from": "the Materials Project"}], "energy_above_that_mixture_meV_per_atom": 52}, "notes_on_the_results": {"notes": ["No moments survive from a start with parallel spins."]}, "run_times": {"relaxation_and_ground_state": ["The learned potential PET-MAD, first guess at the structure, which DFT may not use (12 atoms): 9 s on 4 vCPUs (AMD EPYC).", "r²SCAN single point, 2 runs (12 atoms): 12 s (90 k-points, light settings) and 75 s (36 k-points, spin-polarised) on 4 vCPUs (AMD EPYC).", "r²SCAN single point, 2 runs (12 atoms): 14 s (240 k-points) and 19 s (90 k-points, spin-polarised, light settings) on 16 vCPUs (AMD EPYC).", "r²SCAN relaxation (12 atoms, 120 k-points, 4 steps): 14 s on 16 vCPUs (AMD EPYC).", "r²SCAN single point with band energies (12 atoms, 120 k-points, bands at 200 k-points): 30 s on 16 vCPUs (AMD EPYC).", "r²SCAN single point with density of states (12 atoms, 60 k-points, 480-point k-mesh for the density of states): 17 s on 16 vCPUs (AMD EPYC).", "r²SCAN+SOC single point with density of states (12 atoms, 60 k-points, 480-point k-mesh for the density of states): 64 s on 16 vCPUs (AMD EPYC).", "Together these used 49 vCPU-minutes."]}}